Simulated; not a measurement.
{"formula": "Sc5Pd4Si6", "space_group": "Immm", "property": "thermal expansion", "method": {"name": "the quasi-harmonic approximation to first order (Grüneisen's relation), by finite displacements in r²SCAN", "program": "The DFT code for the forces and stresses, with our own scripts for the phonons and their sums", "known_error": "In our test of r²SCAN on 24 metals, mostly elements, the mean coefficient near 300 K was typically 10% from the measured one, and nine in ten were within 27%, while along an axis r²SCAN and PBEsol differed by up to 7 × 10⁻⁶/K in seven metals, and by 17 in a layered one."}, "notes": ["The phonons are frozen waves at 2 special wavevectors, in supercells of up to 30 atoms, with the crystal pulled and pushed by up to 0.8%.", "The modes and the stiffness are kept as at 0 K, so above 300 K a real crystal's coefficient usually rises further than these do.", "The full quasi-harmonic approximation, which lets the crystal soften as it swells, is no surer than the first order. Here the full approximation takes each frequency as a straight line in the strain. In our test on seven cubic crystals, a fifth to a third of its rise over the first-order value came from that simplification.", "In our test, a finer set of wavevectors typically moved the Grüneisen parameter of a group of modes by under 0.1, but by up to 0.4, and its mean frequency by up to 6%.", "The listed modes are at the volume of 0 K, and their Grüneisen parameters are for pressure from all sides. A single mode's is less sure than a group's, above all at a low frequency.", "In a metal the axes are much less sure than their mean.", "Left out are defects, melting and other changes of phase, and any anharmonicity beyond the modes' shift with strain.", "A mean coefficient is over the directions, and at one temperature unless a range is named. The bulk moduli are Reuss's bound. Those at 0 and 300 K are the static lattice's at those temperatures' volumes, so they have only the softening that comes from swelling. The modes are grouped by frequency, and their Grüneisen parameters are weighted by heat capacity. Those, the thermal pressures and any compliances are at the volume of 0 K with zero-point motion, and the mean coefficient is the thermal pressure over three times the modulus there.", "Wavevectors q are in the reciprocal axes of the conventional cell."], "values": {"mean_linear_expansion_at_300_K_1e-6_per_K": 10.3, "expansion_by_axis_at_300_K_1e-6_per_K": {"a": 10.4, "b": 7.7, "c": 12.7}, "thermal_pressure_by_axis_at_300_K_MPa_per_K": {"a": 3.9, "b": 4.0, "c": 3.9}, "compliances_at_0_K_per_TPa": {"S11": 6.38, "S22": 5.13, "S33": 5.95, "S12": -2.14, "S13": -1.43, "S23": -1.24}, "mean_linear_expansion_by_temperature_1e-6_per_K": {"100 K": 5.7, "200 K": 9.1, "300 K": 10.3, "400 K": 10.8, "500 K": 11.0, "700 K": 11.2, "1000 K": 11.4, "1300 K": 11.5}, "mean_linear_expansion_from_300_to_1000_K_1e-6_per_K": 11.1, "fully_quasi_harmonic_expansion_at_300_K_1e-6_per_K": 10.8, "mean_gruneisen_parameter_at_300_K": 1.75, "mean_frequency_by_third_of_the_modes_cm-1": {"lowest": 123, "middle": 207, "highest": 351}, "gruneisen_parameter_by_third_of_the_modes": {"lowest": 1.9, "middle": 1.8, "highest": 1.6}, "part_of_mean_expansion_by_third_of_the_modes_1e-6_per_K": {"lowest": 4.0, "middle": 3.5, "highest": 2.7}, "thermal_pressure_at_300_K_MPa_per_K": 3.9, "zero_point_swelling_percent_of_volume": 0.54, "volume_at_300_K_Å3_per_atom": 16.79, "density_at_300_K_g_per_cm3": 5.4, "static_bulk_modulus_GPa": 130, "bulk_modulus_at_0_K_GPa": 127, "bulk_modulus_at_300_K_GPa": 125, "heat_capacity_at_constant_pressure_at_300_K_J_per_K_mol_atoms": 22.9, "specific_heat_at_300_K_J_per_g_K": 0.419, "electrons_part_of_heat_capacity_J_per_K_mol_atoms": 0.2, "calculated_wavevectors": [{"at": "q = (0, 0, 1)", "percent_of_zone": 50.0, "modes_as_cm-1_and_gruneisen_parameter": [[68, 2.3], [73, 1.9], [92, 1.4], [96, 1.7], [106, 1.4], [106, 1.6], [107, 2.3], [120, 1.4], [122, 2.3], [131, 2.5], [132, 2.0], [133, 2.0], [138, 1.8], [143, 3.5], [153, 2.1], [155, 1.8], [178, 1.53], [180, 1.48], [189, 1.72], [192, 1.82], [193, 2.32], [195, 1.52], [196, 1.85], [202, 1.83], [205, 1.93], [217, 1.87], [231, 1.99], [238, 1.53], [266, 1.58], [269, 1.8], [279, 1.92], [294, 1.56], [306, 1.45], [312, 1.65], [313, 1.42], [323, 1.46], [329, 1.68], [329, 1.51], [331, 1.44], [343, 1.71], [343, 1.77], [367, 1.58], [430, 1.65], [434, 1.68], [466, 1.52]]}, {"at": "q = (1/2, 1/2, 0)", "percent_of_zone": 50.0, "modes_as_cm-1_and_gruneisen_parameter": [[104, 1.3], [106, 2.1], [108, 1.8], [113, 1.9], [116, 1.8], [122, 1.5], [129, 2.4], [136, 1.5], [139, 1.4], [140, 2.0], [141, 1.6], [147, 1.9], [150, 1.7], [156, 2.1], [163, 3.3], [164, 1.8], [178, 1.68], [181, 1.75], [181, 1.53], [182, 0.86], [195, 1.73], [196, 1.73], [212, 1.86], [213, 1.29], [219, 1.38], [221, 1.8], [223, 2.05], [236, 1.76], [242, 1.81], [255, 1.88], [275, 1.98], [299, 1.42], [308, 1.38], [332, 1.46], [332, 1.59], [336, 1.53], [347, 1.79], [347, 1.6], [354, 1.62], [359, 1.49], [366, 1.27], [369, 1.28], [422, 1.65], [427, 1.67], [468, 1.55]]}]}, "measured": ["Measured: volume 16.50 Å³/atom (293 K, diffraction)."], "structure": {"cell": {"a": 3.983, "b": 9.465, "c": 13.208}, "sites": [["Sc", "2a", 0, 0, 0], ["Sc", "4h", 0, 0.1714, 0.5], ["Sc", "4i", 0, 0, 0.2725], ["Pd", "8l", 0, 0.2674, 0.1687], ["Si", "4j", 0.5, 0, 0.4114], ["Si", "8l", 0, 0.3761, 0.3532]], "relaxed_in": "r²SCAN", "starting_structure": "a measured one from the Crystallography Open Database"}, "ground_state": {"method": "r²SCAN", "program": "dft", "energy_above_hull_meV_per_atom": 0, "magnetic_order": "none"}, "notes_on_the_results": {"notes": ["The wavevectors were chosen by the learned potentials PET-OMAD and PET-MAD, which give 10.6 and 11.7 × 10⁻⁶/K for the mean coefficient at 300 K, on structures that the potentials relaxed and DFT didn't. In our tests such a set typically missed a denser one's mean coefficient by 1%, and one time in ten by 4%, and an axis by three times as much.", "No mode at these wavevectors has a negative Grüneisen parameter.", "In DFT the crystal has no imaginary mode at the wavevectors that were calculated for these numbers, near the volume that zero-point motion gives it. The electrons are smeared by 0.25 eV, which can hide an instability that comes from states near the Fermi level. The crystal is stable throughout the zone in the learned potentials PET-OMAD, PET-MAD and PET-OMat, on structures that the potentials relaxed and DFT didn't.", "A separate calculation of its harmonic spectrum, by frozen waves, found no imaginary mode at its own wavevectors."]}, "run_times": {"this_property": ["The learned potential PET-OMAD, relaxation, and quasi-harmonic phonons in supercells (15-atom unit cell): 3.0 min on 4 vCPUs (AMD EPYC).", "The learned potential PET-MAD, relaxation, and quasi-harmonic phonons in supercells (15-atom unit cell): 4.0 min on 4 vCPUs (AMD EPYC).", "The learned potential PET-OMat, relaxation, and quasi-harmonic phonons in supercells (15-atom unit cell): 3.1 min on 4 vCPUs (AMD EPYC).", "r²SCAN single point, 30 runs (15 atoms, 160 k-points): 15 to 62 s each on 4 vCPUs, summing to 15 min.", "r²SCAN single point, 132 runs (30 atoms): from 19 s (56 k-points) to 2.1 min (64 k-points) on 16 vCPUs, summing to 2.1 h.", "Together these used 35 vCPU-hours."]}}